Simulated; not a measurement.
{"formula": "GdN", "space_group": "Fm-3m", "property": "relaxed structure and ground state", "method": {"name": "BLYP", "program": "dft", "in_general": "The crystal is relaxed with density functional theory in a plane-wave PAW code, using BLYP, a GGA functional, with spin. DFT starts from a learned potential's guess (PET-MAD or PET-OMat) where that lies near the starting structure, and from the starting structure too where the guess goes far. A few collinear magnetic orders are tried wherever a moment survives, and the relaxation keeps the starting symmetry unless such an order lowers it. All this is at 0 K, for perfectly ordered crystals, without zero-point energy, spin–orbit coupling, a Hubbard U or long-range dispersion forces."}, "structure": {"cell": {"a": 5.046}, "sites": [["Gd", "4a", 0, 0, 0], ["N", "4b", 0.5, 0.5, 0.5]], "relaxed_in": "BLYP", "starting_structure": "a measured one from the Crystallography Open Database", "before_relaxation": {"space_group": "Fm-3m", "cell": {"a": 4.999}, "sites": [["Gd", "4a", 0, 0, 0], ["N", "4b", 0.5, 0.5, 0.5]]}}, "values": {"volume_Å3_per_atom": 16.06, "density_g_per_cm3": 8.85, "formation_energy_eV_per_atom": -1.569, "band_gap_eV": 0.2, "least_direct_gap_eV": 0.2, "magnetic_order": "antiferromagnetic", "net_spin_moment_μB_per_formula_unit": 0.0, "largest_atomic_spin_moment_μB": 6.83}, "measured": ["Measured at an unlisted temperature: a = 4.999 Å (Wyckoff, Crystal Structures, volume 1, 1963; COD 9008638). The relaxed volume is 2.9% larger."], "notes_on_the_results": {"notes": ["Relaxed GdN: space group Fm-3m, 2 atoms in the primitive cell, 16.06 Å³ per atom, 8.85 g/cm³", "Neighbours: Gd has 6 N at 2.52 Å and 12 Gd at 3.57 Å [GdN₆ octahedron]. N has 6 Gd at 2.52 Å.", "Formation energy: −1.569 eV per atom, from hcp Gd (space group P6_3/mmc, antiferromagnetic in BLYP, unlike the real metal) and N₂ molecules.", "Magnetism: antiferromagnetic, with no net moment. Spins are opposed in 2/3 of the Gd–Gd pairs at 3.57 Å and in none at 5.05 Å. The spins form alternating (100) layers, 2.5 Å apart. The pairs that N bridges at over 140° are Gd–N–Gd at 5.05 Å (180°), all parallel. The moments within atomic spheres, whose radii are about 0.4 of each atom's shortest bond and so grow with it, are Gd ±6.83 μB.", "This is the lowest state found from five collinear starts. On the structure relaxed from parallel spins, rougher runs with fewer k-points give the states these energies in meV per Gd, by the share of Gd–Gd pairs that are opposed: this order (2/3 at 3.57 Å and none at 5.05 Å), −0.7; parallel, 0; 1/3 at 3.57 Å and 1/3 at 5.05 Å, +0.2; 2/3 at 3.57 Å and 1/3 at 5.05 Å, +0.4; half at 3.57 Å and all at 5.05 Å, +1.6. With each relaxed and with the full k-points, this state lies 1.0 meV per Gd below parallel spins.", "Band gap (BLYP): 0.20 eV, direct. That is in the zone of the magnetic cell, which is twice as large as the crystal's primitive cell and folds its bands."]}, "run_times": {"this_calculation": ["BLYP single point, 6 runs (spin-polarised): from 1 s (2 atoms, 7×7×7 k-mesh) to 8 s (8 atoms, 432 k-points, light settings) on 4 vCPUs (AMD EPYC), summing to 30 s.", "BLYP relaxation, 3 runs (2 atoms, spin-polarised): from 10 s (14×14×14 k-mesh, 6 steps) to 14 s (19×19×19 k-mesh, 4 steps) on 4 vCPUs (AMD EPYC), summing to 37 s.", "BLYP relaxation (4 atoms, 4,096 k-points, spin-polarised, 5 steps): 27 s on 16 vCPUs (AMD EPYC).", "BLYP single point with band energies, 3 runs (4 atoms, 4,096 k-points, spin-polarised): from 22 s (bands at 13 k-points) to 26 s (bands at 186 k-points) on 4 vCPUs (AMD EPYC), summing to 70 s.", "Together these used 16 vCPU-minutes."]}}